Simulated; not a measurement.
{"formula": "Sr2Zn3Ge", "space_group": "Pmm2", "property": "optical response and colour of a metal", "method": {"name": "r²SCAN", "program": "dft", "known_error": "In our tests on 21 metals, its reflectance near 633 nm missed the measured one by 4 percentage points in the median, but by 19 to 28 in copper, TiN and AuAl₂, and in an earlier test by 38 in VN."}, "notes": ["The spectrum is that of independent particles, without local fields or spin–orbit coupling. The free electrons' damping isn't calculated, but taken as 0.1 eV. The transitions between bands are smeared by 0.1 eV, and their lifetimes, which would smooth peaks and dips, are left out.", "A reflectance is a flat surface's at normal incidence, and the colour is that of its mirror reflection in daylight. They and ε are means over polarisations. The film is free-standing and has that mean ε, and the sunlight is AM1.5G. The sphere is far smaller than the wavelength, and a value for a range is a mean over photon energy. The dip is the lowest clear local minimum from 390 to 750 nm, and its place is only rough.", "The lowest plasmon is taken as the first energy at which ε₁ rises through zero with an ε₂ under 2, or under 5 if that zero is sharp. The strongest peak of energy loss can lie far higher."], "structure": {"cell": {"a": 4.313, "b": 4.536, "c": 7.672}, "sites": [["Sr", "1a", 0, 0, 0], ["Sr", "1c", 0.5, 0, 0.4824], ["Zn", "1b", 0, 0.5, 0.3207], ["Zn", "1b", 0, 0.5, 0.6526], ["Zn", "1d", 0.5, 0.5, 0.8296], ["Ge", "1d", 0.5, 0.5, 0.1565]], "relaxed_in": "r²SCAN", "starting_structure": "a calculated one from the Alexandria database"}, "values": {"unscreened_plasma_energy_of_free_electrons_eV": 4.06, "least_unscreened_plasma_energy_over_polarisations_eV": 3.71, "polarisation_of_plasmon_and_onset": "along c", "lowest_plasmon_eV": 2.75, "interband_onset_eV": null, "width_of_clear_window_above_plasmon_eV": 0.0, "reflectance_percent": {"450 nm": 32, "550 nm": 50, "633 nm": 53, "650 nm": 54}, "permittivity_at_633_nm": {"ε1": -4.6, "ε2": 9.5}, "dip_in_reflectance": {"wavelength_nm": 430, "reflectance_percent": 28}, "interband_ε2": {"0.5 eV": 28, "0.75 eV": 20, "1 eV": 17, "1.25 eV": 28, "1.5 eV": 18, "2 eV": 9.1, "3 eV": 6.9, "5 eV": 4.7}, "plasmonic_quality_−ε1/ε2_at_633_nm": 0.48, "colour_CIELAB": {"L*": 76, "a*": -6, "b*": 17, "C*": 18}, "sunlight_absorbed_by_an_opaque_piece_percent": 46, "daylight_through_a_10_nm_film_percent": 43, "width_of_hyperbolic_range_eV": 0.0, "absorption_of_a_small_sphere_in_water_um2_per_um3": {"400 to 700 nm": 25, "700 to 1350 nm": 9.0}, "mean_interband_ε2_from_800_to_2500_nm": 23}, "ground_state": {"method": "r²SCAN", "program": "dft", "energy_above_hull_meV_per_atom": 36, "magnetic_order": "none"}, "notes_on_the_results": {"notes": ["The free electrons' plasma energy is 4.06 eV (4.2 along a, 3.7 along b and 4.2 along c). The plasmon is given for light polarised along c, where the crystal conducts best. That polarisation's ε₁ first rises through zero at 0.98 eV, but with an ε₂ of 29 that is too damped to count as a plasmon. The lowest zero that is sharp, or has little loss, is the plasmon at 2.75 eV. By axis, the lowest plasmons are: none under 8 eV (a zero at 0.95 eV is too damped) along a, none under 8 eV (a zero at 1.15 eV is too damped) along b and 2.75 eV (a zero at 0.98 eV is too damped) along c.", "Up to 8 eV, the mean ε₂ of the transitions between bands has local peaks of 29 at 1.3 eV and 8.6 at 3.4 eV. For light polarised along c, the ε₂ of the transitions between bands is already over 1 at 0.3 eV, the lowest energy that is looked at, so no onset is given. It is over 1 at the plasmon, so no clear window, in which it would stay under 1, opens there.", "At 633 nm, by axis, ε is −5.5 + 13i along a, 3.8 + 6.8i along b and −12 + 8.8i along c. Depending on the polarisation, it reflects 57% along a, 29% along b and 74% along c, a contrast of 45 points.", "Between 0.5 and 5 eV, a small sphere of it in water absorbs with its most prominent peak at 2.64 eV, where its cross-section for each volume is 43 μm² per μm³ and ε is −1.9 + 4.3i for the polarisation that absorbs most. By 5 eV that cross-section has risen further, to 97. The sphere's plasmon needs ε₁ near −3.5 and a small ε₂.", "From 3.22 eV to 5.92 eV, ε₁ is negative for one polarisation and positive for another, and that is the widest of several such stretches. But to count as hyperbolic it has to be larger in size than ε₂ in both, and no such range is 0.05 eV wide. Within that stretch it comes nearest at 3.64 eV, where ε is −4.5 + 7.6i along a, 6.8 + 8.9i along b and −1.8 + 8.0i along c."]}, "run_times": {"this_property": ["r²SCAN single point with independent-particle optics (6 atoms, 392 k-points, 196-point k-mesh for the optics, 91 bands, k·p interpolation between the k-points): 78 s on 4 vCPUs (AMD EPYC)."]}}